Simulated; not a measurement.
{"formula": "Zr3NbPd2", "space_group": "P4/mmm", "property": "plasma frequency and Fermi velocity", "method": {"name": "r²SCAN", "program": "The DFT code and BoltzTraP2 26.3.1", "known_error": "In our tests on 28 metals, its plasma frequencies missed the measured ones by 13% in the median and were mostly too high, most of all in the magnets Fe and FeSn, at 1.7 and 2.6 times the measured."}, "notes": ["BoltzTraP2 interpolated the bands from 424 irreducible k-points. The sums over the Fermi surface are at 300 K, without spin–orbit coupling. The plasma frequency is Drude's, unscreened. All electrons are taken to have one mean free path λ, which isn't calculated. Correlations that make electrons heavier are left out.", "These are the figures of the magnetic order that is given, and can change much with that order."], "caution": "The crystal's structure or ground state is in some doubt; see the notes after the results.", "values": {"plasma_frequency_eV": 4.21, "rms_fermi_velocity_1e5_m_per_s": 3.75, "resistivity_times_mean_free_path_1e-16_ohm_m2": 11.3, "lowest_plasma_frequency_eV": 3.52, "highest_plasma_frequency_eV": 4.51, "resistivity_times_mean_free_path_along_best_axis_1e-16_ohm_m2": 9.68, "resistivity_times_mean_free_path_along_worst_axis_1e-16_ohm_m2": 17.2, "spin_polarisation_of_current_percent": -6}, "structure": {"cell": {"a": 3.262, "c": 10.81}, "sites": [["Zr", "1a", 0, 0, 0], ["Zr", "2g", 0, 0, 0.3283], ["Nb", "1d", 0.5, 0.5, 0.5], ["Pd", "2h", 0.5, 0.5, 0.1722]], "relaxed_in": "r²SCAN", "starting_structure": "a calculated one from the Alexandria database"}, "ground_state": {"method": "r²SCAN", "program": "dft", "energy_above_hull_meV_per_atom": 83, "magnetic_order": "ferromagnetic", "kind_of_order_is_decided_in_this_method": false}, "notes_on_the_results": {"notes": ["The plasma frequency is 4.51 eV in the ab plane and 3.52 along c, with a root mean square of 4.21.", "The resistivity times λ is 9.68 × 10⁻¹⁶ Ω m² in the ab plane and 17.2 along c, with a harmonic mean of 11.3.", "The mean plasma frequency is 2.88 eV for the majority spin and 3.07 eV for the minority spin, which add in squares. In these sums the two spins have 0.50 and 0.42 states per eV and atom, with root-mean-square velocities of 3.48 and 4.05 × 10⁵ m/s. With one relaxation time, the current's spin polarisation is 6%, in favour of the minority spin.", "The remaining notes are on the crystal's structure and ground state.", "The magnetic order is undecided, since the lowest states are too close to rank with confidence. DFT often gives a metal weak moments that the real one lacks, so this one's may not be real."]}, "run_times": {"this_property": ["r²SCAN single point with band energies, 5 runs (6 atoms, 968 k-points, spin-polarised): from 12 s (bands at 72 k-points) to 19 s (bands at 424 k-points) on 16 vCPUs (AMD EPYC), summing to 70 s.", "BoltzTraP2, band interpolation and Boltzmann transport, 3 runs (6 atoms): from 6 s (11 bands, 72 irreducible k-points) to 8 s (12 bands, 424 irreducible k-points) on 4 vCPUs (AMD EPYC), summing to 21 s.", "Together these used 20 vCPU-minutes."]}}